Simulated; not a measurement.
{"formula": "Cd2SnGeP4", "space_group": "I-4", "property": "point defect", "of": {"defect": "Sn on Ge's site"}, "method": {"name": "r²SCAN supercell at one k-point, searched from several starting structures in PBEsol, corrected for its size, and set against HSE06's band edges", "program": "VASP 6.6.1, with our DFT code for the band edges and the permittivity, and pydefect 0.10.1 for the correction", "known_error": "This sort of defect wasn't checked systematically, but donors' levels deeper than 0.1 eV were 0.4 eV from measured ones on average, and anion vacancies' 0.6 eV; formation energies were 0.5 eV off for Schottky and Frenkel pairs, nearly all in halides, and a like calculation of neutral oxygen vacancies was 0.8 eV off."}, "notes": ["An electron that might trap itself beside it wasn't sought. Only the nearest neighbours are listed, so longer bonds may be left out."], "caution": "Some of these results are doubtful; see the notes after them.", "structure": {"cell": {"a": 5.845, "c": 11.227}, "sites": [["Cd", "2a", 0, 0, 0], ["Cd", "2c", 0, 0.5, 0.25], ["Sn", "2b", 0, 0, 0.5], ["Ge", "2d", 0, 0.5, 0.75], ["P", "8g", 0.2293, 0.2649, 0.6309]], "relaxed_in": "r²SCAN", "starting_structure": "a calculated one from the Open Quantum Materials Database"}, "values": {"host_band_gap_eV": 1.4, "stable_charges": [0], "transition_levels": [], "formation_energy_with_fermi_level_at_valence_band_top_eV": {"+2": 0.94, "0": 0.07}, "formation_energy_with_fermi_level_in_mid_gap_eV": 0.07, "growth_for_these_energies": {"favours_the_defect": "most", "chemical_potentials_from_elements_at_0_K_eV": {"Sn": -0.1, "Ge": -0.07}, "in_equilibrium_with": ["solid CdGeP₂ from the Materials Project", "solid CdSnP₂ from the Materials Project"]}}, "ground_state": {"method": "r²SCAN", "program": "our DFT code", "energy_above_hull_meV_per_atom": 4, "magnetic_order": "none"}, "notes_on_the_results": {"notes": ["Charges from +2 to −2 were calculated, in a supercell of 48 atoms whose images lie 10.8 Å apart. There, at one mean-value k-point, away from Γ, VASP relaxed 18 defect structures with PBEsol, and then, with r²SCAN, the best at each charge that the defect held. A relaxation stops, often at its first step in the second functional, once it is predicted to gain under 4 meV more in the first or 8 meV in the second, and that gain is counted. One that runs out of steps may have up to 50 meV left. The size correction (after Kumagai and Oba) uses a static permittivity of 13.4.", "Aligned by the mean electrostatic potential, HSE06's valence-band top lies 0.25 eV below r²SCAN's, and its conduction-band bottom 0.13 eV above r²SCAN's, whose gap is 1.01 eV with the supercell's settings. These values leave out spin–orbit coupling, which hardly changes the ground state's gap. Unless it is said below, a deep level stays put while those edges move, so its depth changes by that edge's shift.", "The defect is neutral at every Fermi level, with no level in the gap. No positive state was found to be stable in the gap (though the crossing (+2/0) lies only 0.44 eV inside the valence band).", "At a charge of 0, it has 4 P at 2.49 Å, where Ge had 4 P at 2.34 Å.", "These energies put the crystal 4 meV per atom above its competing phases of other formulas, which is within the functional's error, so it is taken as level with them, which narrows the chemical potentials' range or fixes them.", "With the Fermi level at the valence-band top, the formation energy is 4.83 eV at a charge of −2. By these runs that charge is never stable, and in a larger cell the defect may not keep it.", "The remaining notes are on the crystal's structure and ground state.", "At its size, the gap in r²SCAN is typically 20 to 40% too narrow, by our tests, and can be under half the real one."]}, "run_times": {"this_property": ["Our DFT code, r²SCAN single point (8 atoms, 4×4×4 k-mesh): 6 s on 4 vCPUs (Intel Xeon 6975P-C).", "Our DFT code, HSE06 single point with band energies (8 atoms, 75 k-points, bands at 3 k-points): 63 s on 16 vCPUs (AMD EPYC).", "Our DFT code, r²SCAN single point with band energies (8 atoms, 5×5×5 k-mesh, bands at 4 k-points): 11 s on 4 vCPUs (AMD EPYC).", "Our DFT code, r²SCAN DFPT Γ-point phonons, permittivity and Born charges with their ground state (8 atoms, 128 k-points, further k-points of its own for the field's response): 97 s on 16 vCPUs (AMD EPYC).", "pydefect, finite-size charge corrections, 17 runs: 2 to 3 s each on 4 vCPUs, summing to 37 s.", "Its runs, timed or not, include those on the perfect crystal, and any on an element, but not those behind its hull of competing phases."]}}